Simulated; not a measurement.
{"step": "Ru(EtCp)(dmpd)* + O* → Ru(cyclo[C(CHCH3)CHCHCHCH])(dmpd)* + OH*", "covered_by": "O*, 8 in the cell, or 5.0 a nm²", "abbreviations": {"dmpd": "2,4-dimethylpentadienyl, C7H11", "EtCp": "ethylcyclopentadienyl, C7H9"}, "face": "Ru(0001)", "about": "Part of a network of reactions for the thermal atomic layer deposition of Ru on itself. The slab was cut from the crystal at rev-vdW-DF2's lattice (a = 2.711, c = 4.276 Å), and is 6.4 Å thick, with its lowest 50% of atoms held. In rev-vdW-DF2's tests of this slab with Cl, CO and an adatom, a finer k-mesh than the energies' moved an energy of adsorption by up to 0.01 eV (0.5%), a wider cell (where the site was the same) by 0.01 eV (0.6%), and more held layers by 0.07 eV (3.3%), where the percentages are of those energies' mean size.", "method": "Plane-wave PAW DFT in our DFT code. rev-vdW-DF2 made the structures and vibrations, from starts that learned potentials proposed, and r²SCAN+rVV10, optB88-vdW and RPBE are single points on those structures. optB88-vdW is close kin to rev-vdW-DF2, so their agreement shows little. RPBE has no dispersion, so it binds large fragments too weakly, to the slab and to each other. A star marks what is adsorbed. Energies are electronic, with no zero-point energy unless they say so. PET-MAD ran with D3 dispersion. The slab is Ru100, with its lowest 50 atoms held, in a cell of 1.59 nm² by 27.5 Å, with a dipole correction. Its k-mesh is 2×2 shifted for structures and 3×3 shifted for energies, which are extrapolated from a Gaussian smearing of 0.2 eV. Each energy had a search for lower electronic states. rev-vdW-DF2's also tested for a magnet, and the other methods have spin only where it found one. In a bond or a structure the slab's atoms are marked (s) and the layer's (l), and z is from the slab's highest atom under the layer alone. Atoms count as bonded within 1.22 times the sum of their covalent radii plus 0.1 Å, and hollows of different stacking aren't told apart. Wavenumbers are with the slab held still, so by the reduced mass the stretch of a bond to one of its atoms is too low, by up to about half where that atom is much the lighter. The layer is held still too, so the stretch of a heavy atom's bond to one of its light atoms can be several times too low. The layer's copies are spectators, and whatever the equation names is added to them. Every structure has that same count, which stay whole on the slab but are arranged anew, and its energy is taken against the layer alone, as its own search arranged it, which needn't be the lowest way. What is added can squeeze the spectators into the rest of a small cell, which can cost more than on a wide face at this coverage. Only a metal atom that is added, bare or in a complex, may bond to spectators, and not if one of its ligands is their like. Any other bond to one counts as another species, and so as another step. Whether such a layer would form, or last at a process's temperature, isn't tested here. Each reactant and product is at its lowest found, in a cell of its own with the whole layer. But Ru(EtCp)(dmpd)* was sought by landing the free molecule, so a lower form may lie behind a barrier. A path may pass through such a form, and the values still count from the given one.", "the_layer_alone_in_rev-vdW-DF2": {"copies_by_their_bonds": {"O to 3 Ru": 8}}, "search": "The learned potential PET-MAD began 18 scans and 40 guesses with the bonds half made, tried tops in 64 further arrangements of the spectators, and refined the lowest. DFT tried 4 of its lowest paths, and a lower one may exist. Moves between sites, of the spectators too, are taken to be faster than the step.", "known_errors": ["Against 15 barriers of small molecules on Ru, Rh, Ir and NiAl, derived from measurements (three are those of functionals that match molecular beams, one of them RPBE), the mean absolute error was 0.41 eV (46% of the mean size) in rev-vdW-DF2, 0.50 (55%) in r²SCAN+rVV10, 0.35 (39%) in optB88-vdW and 0.16 (18%) in RPBE. On average rev-vdW-DF2 put the 7 from the gas 0.56 eV (77%) too low, the 5 splittings on the surface 0.29 eV (31%) too low and the 3 recombinations 0.28 eV (22%) too high. In rev-vdW-DF2, 29 differences between them of over 0.2 eV (0.87 on average) were 58% off, and 86% had the right sign. So rev-vdW-DF2 missed our pass mark (0.2 eV and 25%, with differences under 50% off and 85% right in sign). RPBE met it. Trends between faces are barely tested. No measured case had a halogen, a precursor or a large ligand, or was on Mo or a silicide.", "In all 26 whole reactions that were checked against tabulated enthalpies (of metal halides, carbonyls and RuO₄), all four methods put the way from the gaseous precursor to the film too far uphill, by a mean 1.6 to 1.9 eV a molecule (47% to 57% of the mean size). Their spread doesn't show this error, and how it's shared among the steps is unknown.", "That check is of clean faces. Among spectators only two values were checked, water's binding among O on Ru and CO's barrier to burning among O on Rh (with 0.44 of a layer, against the measured 0.5), and the mean absolute error was 0.18 eV (20% of the mean size) in rev-vdW-DF2, 0.33 (37%) in r²SCAN+rVV10, 0.18 (21%) in optB88-vdW and 0.27 (30%) in RPBE. These are too few for a pass.", "A lower arrangement may exist. A fragment that is no step's reactant has seldom had such a start.", "Of 161 random states and tops on covered faces, a search twice as long from another seed found one lower by over 0.1 eV for 29 (18%), by 1.12 eV at most, and only a higher one for 25. It found one for 1 of the 2 that had none.", "In 14 random cases with no spin in the narrower cells, VASP's r²SCAN+rVV10 gave the saddles' heights over their two ends within 0.008 eV of this program's on average (1.0% of their mean size), and 0.04 eV at worst."], "outcome": "On the lowest proposed path DFT found no saddle, and its products relaxed straight back to the reactants. The path may rise further, so the barrier is a lower bound for it. The top is no stationary point: DFT relaxed it with its reacting coordinates held where PET-MAD's path was highest, and with springs on any other bond within the adsorbate that was about to part.", "top_above_the_reactants_eV": {"covered": {"rev-vdW-DF2": 1.36, "r²SCAN+rVV10": 1.42, "optB88-vdW": 1.51, "RPBE": 1.72, "range": "0.36 eV, 24% of their mean size (0.15 eV without RPBE)"}}, "rates": {"about": "By transition-state theory, at kT/h over the highest in free energy of the top and the two sides, with no tunnelling, diffusion or count of equivalent paths. Where two fragments meet, a constant is per site, and is to be multiplied by both coverages. The adsorbate's atoms vibrate harmonically on a rigid slab, with imaginary modes and those under 50 cm⁻¹ raised to that, which understates the entropy of what is loosely bound. They leave out the layer's own vibrations and the entropy of its arrangements. The products apart have no energy here, so no rise to them is counted.", "°C": [200, 300, 400], "forward": {"rev-vdW-DF2_zero_point_change_to_the_top_eV": -0.2, "rev-vdW-DF2_prefactor_over_the_top_at_300_°C_per_s": "1.1e+12", "log10_rate_constant_per_s": {"rev-vdW-DF2": [-0.5, 1.8, 3.4], "r²SCAN+rVV10": [-1.1, 1.2, 2.9], "optB88-vdW": [-2.0, 0.5, 2.2], "RPBE": [-4.2, -1.3, 0.7], "range": [3.7, 3.1, 2.7], "range_without_RPBE": [1.5, 1.3, 1.2]}}}, "in_rev-vdW-DF2": {"apart": {"Ru(EtCp)(dmpd)*": "H to 1 Ru (×2)", "O*": "O to 3 Ru"}, "along_the_path": {"before": {"eV_against_the_top_on_the_structures_mesh": -1.23, "parting_C24–H25_Å": 1.1, "forming_H25–O36_Å": 2.16, "bonded": "C to 1 Ru (×3); H to 1 Ru; O to 3 Ru"}, "top": {"eV_against_the_top_on_the_structures_mesh": 0.0, "parting_C24–H25_Å": 1.59, "forming_H25–O36_Å": 1.09, "bonded": "C to 1 Ru (×3); H to 1 Ru; O to 3 Ru"}}, "at_the_top": {"bonds_to_the_slab_Å": {"C30–Ru(s)": [2.41], "C32–Ru(s)": [2.28], "H33–Ru(s)": [1.92], "C34–Ru(s)": [2.35], "O36–Ru(s)": [2.06, 2.07, 2.15]}, "own_bonds_Å": {"Ru1–C2": 2.15, "Ru1–C5": 2.18, "C2–C5": 1.43, "C5–C6": 1.51, "Ru1–C10": 2.19, "C5–C10": 1.43, "Ru1–C12": 2.15, "C10–C12": 1.43, "Ru1–C13": 2.14, "C12–C13": 1.44, "C12–C16": 1.51, "C20–C24": 1.5, "Ru1–C27": 2.36, "C24–C27": 1.41, "Ru1–C28": 2.2, "C27–C28": 1.44, "Ru1–C30": 2.2, "C28–C30": 1.44, "Ru1–C32": 2.21, "C30–C32": 1.49, "C32–H33": 1.16, "Ru1–C34": 2.35, "C27–C34": 1.47, "C32–C34": 1.48}, "bader_charge_e": -0.47, "bader_charges_e": {"Ru1": 0.7, "C2": -0.11, "C5": -0.07, "C6": 0.03, "C10": -0.1, "C12": -0.07, "C13": -0.1, "C16": 0.04, "C20": 0.03, "C24": -0.11, "C27": -0.06, "C28": -0.1, "C30": -0.22, "C32": -0.28, "C34": -0.2, "O36": -0.97}, "work_function_eV": {"the_layer_alone": 5.69, "with_it": 4.3}, "wavenumbers_cm-1": "485i 32 38 42 67 74 82 91 139 141 152 159 168 180 204 209 228 243 284 296 331 357 377 389 407 413 422 429 446 450 474 507 526 544 588 598 623 649 729 734 773 784 817 829 835 844 850 851 898 910 918 934 962 971 972 982 987 991 1011 1017 1023 1030 1044 1067 1083 1130 1177 1187 1205 1265 1284 1298 1336 1341 1354 1361 1364 1368 1401 1418 1426 1428 1430 1436 1440 1446 1468 1479 1604 2364 2879 2928 2936 2939 2984 2994 3003 3010 3012 3016 3021 3027 3038 3085 3093 3099 3106 3128", "to_the_nearest_spectators_Å": ["H31–O(l) 2.35", "H35–O(l) 2.41", "O36–O(l) 2.72"], "structure_Å": "Ru1 0.00 0.00 4.02; C2 -2.08 0.51 4.25; H3 -2.58 -0.21 4.90; H4 -2.66 0.72 3.34; C5 -1.30 1.59 4.76; C6 -1.40 2.97 4.16; H7 -2.17 3.55 4.70; H8 -1.73 2.91 3.11; H9 -0.45 3.52 4.20; C10 -0.26 1.35 5.72; H11 0.38 2.21 5.95; C12 0.24 0.07 6.16; C13 -0.43 -1.14 5.77; H14 -1.50 -1.28 5.93; H15 0.15 -2.06 5.93; C16 1.57 0.03 6.87; H17 1.41 0.00 7.96; H18 2.20 0.90 6.64; H19 2.12 -0.88 6.59; C20 3.93 1.39 3.78; H21 3.42 1.96 4.58; H22 5.01 1.38 4.02; H23 3.82 1.97 2.85; C24 3.39 0.00 3.63; H25 4.15 -0.57 2.36; H26 3.72 -0.76 4.35; C27 2.13 -0.23 3.04; C28 1.37 -1.45 3.09; H29 1.71 -2.37 3.56; C30 0.17 -1.35 2.29; H31 -0.65 -2.06 2.29; C32 0.11 0.06 1.81; H33 -0.90 0.63 1.82; C34 1.36 0.72 2.24; H35 1.45 1.81 2.36; O36 4.45 -0.82 1.34; Ru(s) 0.38 -1.61 -0.10; Ru(s) -0.92 0.74 -0.10; Ru(s) 1.76 0.69 -0.08; Ru(s) 3.10 -1.60 -0.02; Ru(s) 5.90 -1.65 -0.01; Ru(s) 4.46 0.73 -0.01; O(l) -2.28 -3.30 1.14; O(l) 1.75 3.86 1.12; O(l) 5.89 1.47 1.20"}}, "notes": ["On the clean face's lowest proposed path DFT found no saddle, as it only rises towards the products, so there is no top to compare.", "Some of the clean face's values are from a cell of another width."], "run_times": ["a search for a fragment's layers with the learned potential PET-MAD (137 atoms): 3,325 s on 16 vCPUs (AMD EPYC).", "anneals by molecular dynamics, and relaxations with a learned potential, and not DFT (108 atoms): 91 s on one shared H100.", "relaxations with a learned potential, and not DFT (108 atoms): 1 s on one shared H100.", "rev-vdW-DF2 relaxation of a slab in our DFT code, 4 runs (108 atoms): 76 to 169 s each on 16 vCPUs (AMD EPYC).", "rev-vdW-DF2 single point on a slab in our DFT code, with a search for lower electronic states, 4 runs (108 to 144 atoms): 48 to 1,316 s each on 16 vCPUs (AMD EPYC).", "a search for a fragment's poses with the learned potential PET-MAD (135 atoms): 786 s on 16 vCPUs (AMD EPYC).", "a search for a step's saddles with the learned potential PET-MAD, 2 runs (136 to 144 atoms): 1,463 to 2,915 s each on 16 vCPUs (AMD EPYC).", "a search for a fragment's poses among spectators with the learned potential PET-MAD (143 atoms): 370 s on 16 vCPUs (AMD EPYC).", "rev-vdW-DF2 search for a saddle and its ends in our DFT code, with the learned potential PET-MAD choosing the steps (144 atoms): 4,187 s on 16 vCPUs (AMD EPYC).", "r²SCAN+rVV10 single point on a slab in our DFT code, with a search for lower electronic states, 2 runs (108 to 144 atoms): 284 to 634 s each on 16 vCPUs (AMD EPYC).", "optB88-vdW single point on a slab in our DFT code, with a search for lower electronic states, 2 runs (108 to 144 atoms): 93 to 270 s each on 16 vCPUs (AMD EPYC).", "RPBE single point on a slab in our DFT code, with a search for lower electronic states, 2 runs (108 to 144 atoms): 75 to 146 s each on 16 vCPUs (AMD EPYC).", "rev-vdW-DF2 force constants of an adsorbate by finite differences in our DFT code, 6 runs (144 atoms): 2,003 to 2,906 s each on 16 vCPUs (AMD EPYC)."]}